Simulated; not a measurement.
{"material": "amorphous SiO₂/largely crystalline HfO₂ with an oxide layer of 75% Ra and 25% Ta", "family": "dipole layers between amorphous silica and largely crystalline hafnia", "design": {"dopant": "Ra", "codopant": "Ta", "share": 25}, "added_cations_1e14_per_cm2": {"Ra": 5.44, "Ta": 1.81}, "method": "Learned potentials made this structure. NEP89 quenched the two films, and PET-MAD relaxed them, and then, with every mass set to 25 u, melted the middle of the stack at 5000 K, held it at 3200 K for 4.5 ps, cooled it to 1400 K in 9 ps and then to 100 K, and relaxed it. r²SCAN at 500 eV (PAW, Γ point, dipole correction) then relaxed it for up to 12 steps, towards 0.12 eV/Å. Atoms tagged 0 stayed where the potentials put them, and those tagged 2 moved as one body. The undoped stacks' and crystalline oxides' values were calculated beforehand in the DFT code, with the same PAW files. A threshold shift is the vacuum step of a blank, which is the same stack with a layer of HfO₂, less this stack's.", "check_against_measurements": "This method missed its check: for six elements, differences between mean shifts were 0.32 V off, where 0.25 was allowed and predicting no change gives 0.44. That supports a large change's direction, and not its size. The other quantities are unchecked. No measured shift was compared for Ra.", "limits": "There is no silicon channel, gate metal or fixed charge, and the layer was put at the interface by hand. The potentials have no explicit long-range electrostatics. PET-MAD's energies favour large dipoles more than r²SCAN's do, so it probably exaggerates differences between layers. The slab's free faces can set its gap. The melt's height is fixed by an assumed volume for each oxide, which the added thickness mostly repeats.", "note": "This is one small glass. Its step scatters from glass to glass by 0.6 to 1.2 V, depending on the layer, so only the mean of many is a prediction. A state's shares are as the DFT code divides it among the atoms, and another division would give other shares.", "zero_of_the_shifts": "The blank only adds HfO₂ to HfO₂, which should shift nothing, yet its vacuum step lies 0.26 ± 0.05 V from that of the stack with no layer, for an unknown cause. So the zero of these shifts is unsure by about that much, and those from the blank were mostly more negative than the measured ones.", "threshold_shift_of_all_cells_V": {"mean": -0.951, "standard_error": 0.089, "cells": 128, "mean_from_the_stack_with_no_layer": -0.686}, "r2SCAN": {"vacuum_step_hafnia_less_silica_eV": -1.086, "slab_gap_eV": 3.755, "highest_filled_state_shares": {"O": 0.94, "Si": 0.01, "Hf": 0.01, "Ra": 0.04, "Ta": 0.0}, "lowest_empty_state_shares": {"O": 0.39, "Si": 0.0, "Hf": 0.6, "Ra": 0.0, "Ta": 0.01}, "threshold_shift_V": -0.532, "largest_force_left_eV_per_angstrom": 0.678, "dopants": {"Ra": {"effective_coordination_number": 5.78, "oxygen_bond_angstrom": 2.805, "share_of_its_oxygens_on_Si": 0.33, "share_of_its_oxygens_on_Hf": 0.58}, "Ta": {"effective_coordination_number": 4.1, "oxygen_bond_angstrom": 1.874, "share_of_its_oxygens_on_Si": 0.33, "share_of_its_oxygens_on_Hf": 0.33}}, "Si_O_Si_bridges": 44, "oxygens_on_one_Si": 8, "O_O_bonds": 0}, "structure_from_the_learned_potentials": {"cell_angstrom": [10.5, 10.5, 31.0], "elements": "O O O O O O Si Si O Si Si O Si Si O O O Si O O O O O Si O Si O O O O O O Si O O Si Si Si O Si O O O O Si O O O Si O O Si Si Si O Si O O O Si O Si O O O Si O O O Si O O O Hf O Hf O O Hf O O O O O Hf Hf O O O O O O Hf O Hf O O O O Hf O O O O O O Hf Hf Hf Hf O O Hf O O O Hf Hf O O O Hf O O O Hf Hf Hf O Hf O O O Hf Hf O O Hf O O O O O Hf O O Ra Ta Ra O O Ra O Ra Ta O O O Ra Ra O O O", "tags": "0100101101011100000011111000011001011101100101010000111000100011111111112112211222121222121121121111222111121211222221222121222221211211121121111111111111111111111", "positions_angstrom": [[6.141, 8.973, 7.77], [1.357, 2.192, 14.816], [9.391, 1.949, 9.53], [10.166, 5.298, 6.724], [0.834, 7.627, 10.237], [6.963, 2.756, 8.882], [8.334, 3.194, 9.634], [10.34, 10.41, 12.619], [1.742, 6.793, 5.952], [4.266, 8.653, 10.922], [8.683, 5.002, 7.33], [9.1, 0.253, 11.618], [8.271, 4.952, 11.773], [4.508, 10.045, 13.599], [5.403, 3.307, 6.925], [3.148, 7.397, 8.129], [1.824, 9.548, 8.453], [3.17, 6.574, 6.724], [3.683, 3.306, 8.902], [4.172, 9.455, 9.519], [4.962, 9.478, 12.114], [8.037, 3.421, 11.212], [7.071, 5.747, 10.912], [3.496, 3.667, 10.487], [5.146, 7.344, 10.643], [0.199, 6.823, 6.474], [8.494, 9.266, 7.046], [4.538, 7.1, 5.996], [6.724, 8.22, 5.475], [3.177, 2.506, 13.26], [9.844, 5.224, 11.264], [7.877, 6.436, 7.109], [0.592, 8.653, 9.04], [4.141, 2.713, 16.148], [10.077, 9.801, 9.523], [9.046, 0.416, 9.984], [1.352, 7.797, 11.735], [4.697, 2.307, 12.674], [7.638, 0.006, 9.284], [1.226, 3.849, 14.605], [5.26, 0.994, 13.385], [3.407, 5.007, 6.976], [8.854, 4.558, 8.903], [1.413, 6.318, 12.369], [5.357, 8.448, 6.413], [8.693, 1.983, 15.747], [4.016, 9.436, 6.755], [2.935, 0.009, 13.965], [8.147, 7.855, 6.264], [7.968, 3.675, 6.644], [6.979, 1.038, 6.937], [7.304, 10.127, 7.758], [2.093, 1.355, 13.603], [5.546, 5.811, 10.351], [4.324, 2.372, 11.114], [4.506, 4.257, 7.891], [0.11, 7.644, 7.876], [5.345, 5.358, 8.805], [0.548, 3.968, 13.154], [3.329, 9.028, 8.203], [9.567, 7.525, 5.496], [6.842, 2.643, 7.272], [4.395, 4.908, 11.07], [9.158, 10.002, 16.496], [2.84, 8.371, 11.628], [8.69, 0.47, 15.243], [1.946, 4.065, 10.923], [9.885, 0.087, 14.137], [8.107, 5.322, 13.298], [0.823, 4.886, 11.84], [0.364, 8.858, 12.484], [1.082, 0.952, 12.406], [10.417, 3.604, 25.524], [3.455, 9.553, 19.751], [8.64, 7.959, 19.675], [10.415, 10.294, 23.998], [5.166, 9.176, 23.711], [6.961, 5.25, 21.851], [5.28, 6.498, 21.334], [5.165, 6.454, 23.512], [5.166, 3.924, 23.702], [6.914, 3.604, 25.521], [3.574, 2.405, 20.978], [8.665, 9.179, 23.705], [5.15, 1.311, 21.451], [6.916, 5.042, 23.992], [10.418, 6.41, 25.463], [10.413, 1.16, 25.475], [8.635, 10.434, 19.938], [1.665, 9.174, 23.706], [6.869, 9.033, 18.113], [3.379, 5.738, 21.717], [1.665, 7.702, 25.095], [5.297, 0.201, 19.786], [10.316, 4.094, 20.055], [8.666, 3.929, 23.709], [8.613, 5.282, 19.753], [5.51, 5.355, 19.727], [6.934, 7.772, 21.568], [6.886, 9.196, 20.114], [5.173, 1.203, 23.514], [8.666, 6.456, 23.509], [3.413, 8.85, 25.525], [6.913, 0.005, 21.861], [3.482, 10.444, 21.839], [3.452, 9.768, 17.837], [7.049, 3.976, 19.988], [1.666, 2.455, 25.1], [8.631, 6.644, 21.329], [5.165, 7.703, 25.098], [2.618, 5.908, 17.18], [8.846, 2.722, 20.046], [10.418, 5.04, 23.992], [3.416, 6.407, 25.467], [1.67, 6.451, 23.509], [10.414, 8.851, 25.522], [3.416, 10.288, 23.997], [10.455, 9.262, 20.176], [6.915, 6.41, 25.466], [6.916, 8.852, 25.524], [8.667, 1.209, 23.514], [1.849, 1.34, 21.462], [1.668, 3.922, 23.705], [0.123, 8.949, 18.281], [3.417, 3.601, 25.522], [3.417, 5.04, 23.992], [8.665, 7.706, 25.094], [5.167, 2.456, 25.096], [3.418, 1.159, 25.466], [8.54, 1.27, 21.395], [1.662, 1.202, 23.517], [4.884, 8.103, 20.091], [1.625, 0.276, 19.785], [6.916, 10.294, 23.999], [8.726, 8.286, 17.488], [10.419, 0.27, 21.818], [10.32, 7.819, 21.608], [8.666, 2.456, 25.101], [9.934, 6.548, 17.27], [0.882, 2.952, 21.164], [6.92, 1.162, 25.474], [0.6, 3.662, 18.213], [6.295, 3.084, 18.437], [1.532, 6.597, 21.368], [5.45, 3.542, 13.412], [7.299, 10.416, 14.736], [3.709, 3.794, 18.743], [4.361, 4.041, 14.934], [8.147, 4.586, 15.817], [4.953, 9.012, 14.698], [10.352, 5.296, 21.819], [1.084, 0.588, 17.17], [1.105, 5.735, 19.532], [7.386, 8.099, 13.609], [0.89, 5.458, 17.521], [2.012, 8.264, 20.402], [0.407, 4.515, 15.793], [2.627, 4.693, 14.589], [4.834, 7.6, 16.922], [5.999, 0.855, 16.959], [5.404, 5.265, 15.733], [6.738, 2.527, 21.39], [7.676, 7.364, 16.06]]}, "structure_after_r2SCAN": {"cell_angstrom": [10.5, 10.5, 31.0], "elements": "O O O O O O Si Si O Si Si O Si Si O O O Si O O O O O Si O Si O O O O O O Si O O Si Si Si O Si O O O O Si O O O Si O O Si Si Si O Si O O O Si O Si O O O Si O O O Si O O O Hf O Hf O O Hf O O O O O Hf Hf O O O O O O Hf O Hf O O O O Hf O O O O O O Hf Hf Hf Hf O O Hf O O O Hf Hf O O O Hf O O O Hf Hf Hf O Hf O O O Hf Hf O O Hf O O O O O Hf O O Ra Ta Ra O O Ra O Ra Ta O O O Ra Ra O O O", "tags": "0100101101011100000011111000011001011101100101010000111000100011111111112112211222121222121121121111222111121211222221222121222221211211121121111111111111111111111", "positions_angstrom": [[6.141, 8.973, 7.77], [1.492, 2.117, 14.952], [9.391, 1.949, 9.53], [10.166, 5.298, 6.724], [0.818, 7.611, 10.225], [6.963, 2.756, 8.882], [8.333, 3.193, 9.651], [10.282, 10.361, 12.676], [1.742, 6.793, 5.952], [4.277, 8.64, 10.936], [8.683, 5.002, 7.33], [9.116, 0.262, 11.608], [8.278, 4.91, 11.831], [4.576, 9.969, 13.659], [5.403, 3.307, 6.925], [3.148, 7.397, 8.129], [1.824, 9.548, 8.453], [3.17, 6.574, 6.724], [3.683, 3.306, 8.902], [4.172, 9.455, 9.519], [4.987, 9.407, 12.15], [8.004, 3.4, 11.22], [7.094, 5.731, 10.942], [3.534, 3.622, 10.526], [5.131, 7.324, 10.609], [0.199, 6.823, 6.474], [8.494, 9.266, 7.046], [4.538, 7.1, 5.996], [6.724, 8.22, 5.475], [3.198, 2.424, 13.262], [9.883, 5.08, 11.346], [7.877, 6.436, 7.109], [0.592, 8.653, 9.04], [4.415, 2.802, 16.262], [10.077, 9.801, 9.523], [9.05, 0.416, 9.993], [1.346, 7.776, 11.73], [4.735, 2.24, 12.719], [7.638, 0.006, 9.284], [1.342, 3.785, 14.784], [5.312, 0.928, 13.428], [3.407, 5.007, 6.976], [8.854, 4.558, 8.903], [1.423, 6.302, 12.378], [5.357, 8.448, 6.413], [9.113, 1.709, 16.092], [4.016, 9.436, 6.755], [2.992, -0.072, 13.991], [8.147, 7.855, 6.264], [7.968, 3.675, 6.644], [6.979, 1.038, 6.937], [7.304, 10.127, 7.758], [2.15, 1.278, 13.692], [5.574, 5.801, 10.364], [4.39, 2.342, 11.139], [4.506, 4.257, 7.891], [0.11, 7.644, 7.876], [5.345, 5.358, 8.805], [0.617, 3.991, 13.352], [3.329, 9.028, 8.203], [9.567, 7.525, 5.496], [6.842, 2.643, 7.272], [4.43, 4.879, 11.072], [9.462, 9.627, 16.492], [2.821, 8.374, 11.582], [8.815, 0.264, 15.504], [1.991, 3.992, 11.037], [9.64, -0.096, 14.113], [8.136, 5.284, 13.354], [0.864, 4.818, 11.964], [0.343, 8.827, 12.474], [1.026, 0.909, 12.588], [10.714, 3.575, 25.863], [3.721, 9.526, 20.077], [8.916, 7.92, 20.053], [10.712, 10.265, 24.338], [5.463, 9.147, 24.051], [7.252, 5.226, 22.193], [5.566, 6.476, 21.663], [5.462, 6.425, 23.852], [5.463, 3.895, 24.042], [7.21, 3.576, 25.861], [3.748, 2.4, 21.304], [8.962, 9.15, 24.045], [5.4, 1.319, 21.79], [7.212, 5.014, 24.332], [10.715, 6.381, 25.803], [10.71, 1.132, 25.815], [8.944, 10.426, 20.311], [1.961, 9.145, 24.046], [7.2, 9.031, 18.462], [3.681, 5.698, 22.094], [1.962, 7.673, 25.435], [5.563, 0.202, 20.154], [10.565, 3.997, 20.427], [8.963, 3.9, 24.049], [8.949, 5.234, 20.117], [5.778, 5.35, 20.065], [7.227, 7.754, 21.919], [7.179, 9.19, 20.459], [5.47, 1.174, 23.854], [8.962, 6.427, 23.849], [3.709, 8.821, 25.865], [7.225, 0.04, 22.204], [3.752, 10.426, 22.198], [3.783, 9.732, 18.196], [7.331, 3.965, 20.246], [1.962, 2.426, 25.44], [8.918, 6.612, 21.678], [5.462, 7.674, 25.438], [2.833, 5.763, 17.414], [9.026, 2.681, 20.212], [10.714, 5.012, 24.332], [3.713, 6.378, 25.807], [1.967, 6.422, 23.849], [10.711, 8.822, 25.862], [3.712, 10.259, 24.337], [10.752, 9.19, 20.515], [7.212, 6.382, 25.806], [7.213, 8.823, 25.864], [8.963, 1.18, 23.854], [2.093, 1.309, 21.799], [1.964, 3.893, 24.045], [0.302, 9.0, 18.603], [3.714, 3.572, 25.862], [3.713, 5.011, 24.332], [8.962, 7.677, 25.434], [5.464, 2.428, 25.436], [3.715, 1.13, 25.806], [8.915, 1.299, 21.7], [1.958, 1.173, 23.857], [5.165, 8.099, 20.471], [1.889, 0.235, 20.143], [7.213, 10.265, 24.339], [8.978, 8.178, 17.798], [10.698, 0.073, 22.21], [10.633, 7.722, 21.942], [8.963, 2.427, 25.44], [10.258, 6.456, 17.705], [0.546, 2.57, 21.737], [7.217, 1.133, 25.814], [0.913, 3.481, 18.608], [6.641, 3.227, 18.601], [1.836, 6.52, 21.669], [5.495, 3.486, 13.426], [7.301, 10.398, 15.256], [4.058, 3.784, 18.927], [4.511, 4.077, 14.984], [8.255, 4.415, 16.004], [5.032, 8.933, 14.748], [10.681, 5.222, 22.161], [0.979, 0.758, 17.483], [1.496, 5.525, 19.894], [7.508, 7.99, 14.024], [1.133, 5.271, 17.816], [2.278, 8.181, 20.685], [0.581, 4.36, 16.077], [2.724, 4.635, 14.705], [5.115, 7.569, 17.17], [6.075, 0.826, 17.332], [5.556, 5.364, 15.663], [6.973, 2.526, 21.64], [7.896, 7.127, 16.505]]}, "run_times": ["melt and quench of 2 cells with the learned potential PET-MAD, 64 runs (163 atoms): 2,093 to 5,482 s each on 4 vCPUs (AMD EPYC, Intel Xeon).", "r²SCAN relaxation, 128 runs (163 atoms): 359 to 2,235 s each on 16 vCPUs (AMD EPYC, Intel Xeon).", "HSE06 single point, 4 runs (163 atoms): 521 to 1,198 s each on 16 vCPUs (AMD EPYC, Intel Xeon)."]}